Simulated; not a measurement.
{"formula": "La2Rh12Sb7", "space_group": "P-3", "property": "relaxed structure and formation energy", "method": {"name": "r²SCAN", "program": "dft", "known_error": "On compounds other than oxides and halides in our tests, it missed measured formation enthalpies by 0.06 eV per atom and volumes by 1.6% on average. Its competing phases and elements may have used any of our builds. Put on one zero, their energies agreed within 0.13 meV per atom in nine of ten, but about one magnetic run in fifty ended in another state."}, "notes": ["A learned potential took the relaxation's first steps, and DFT finished it. No distortion of lower symmetry was looked for, except any that an order of spins or orbitals brings, so the crystal may be unstable against one.", "The values with spin–orbit coupling rest on a further run, with no atom moved. All the others leave it out.", "The hull is built from a list of measured and predicted phases of these elements, in the same method. Most of those were relaxed by a learned potential and then loosely by DFT, which in a few left the potential's cell as it was.", "In our tests the cohesive energies of 22 transition metals missed by 0.4 eV per atom on average, and a compound carries its elements' errors in proportion.", "The states at the Fermi level are averaged over about 0.1 eV.", "A label such as Rh1 counts that element's sites, in the structure's order.", "The formation energy is relative to double hcp La, fcc Rh and rhombohedral Sb."], "caution": "Some of these results are doubtful; see the notes after them.", "values": {"formation_energy_eV_per_atom": -0.644, "energy_above_hull_meV_per_atom": 0, "cohesive_energy_eV_per_atom": 4.98, "band_gap_eV": 0.0, "states_at_fermi_level_per_eV_per_atom": 0.76, "unenhanced_sommerfeld_coefficient_mJ_per_K2_per_mol_of_atoms": 1.8, "density_g_per_cm3": 10.02, "volume_Å3_per_atom": 18.67, "magnetic_order": "none", "formation_energy_with_spin_orbit_eV_per_atom": -0.638, "band_gap_with_spin_orbit_eV": 0.0, "states_at_fermi_level_with_spin_orbit_per_eV_per_atom": 0.75, "dimensions_of_bonding": 3, "is_polar": false, "nearest_neighbours_Å": {"Rh–Sb": 2.57, "La–Sb": 3.31}, "neighbours": {"La": "6 Sb (3 at 3.31 and 3 at 3.32 Å) and 12 Rh at 3.33 to 3.71 Å", "Rh1": "4 Sb at 2.60 to 2.68 Å, 5 Rh at 2.95 to 3.06 Å and 3 La (1 at 3.33, 1 at 3.36 and 1 at 3.71 Å)", "Rh2": "4 Sb (1 at 2.57, 2 at 2.62 and 1 at 2.64 Å), 7 Rh at 2.95 to 3.20 Å and 1 La at 3.66 Å", "Sb1": "6 Rh at 2.62 Å", "Sb2": "7 Rh at 2.57 to 2.68 Å and 2 La at 3.31 and 3.32 Å"}, "shortest_distances_of_other_pairs_Å": {"Sb–Sb": 3.89}, "lowest_mixture_of_other_formulas": [{"formula": "LaRh6Sb4", "space_group": "P-6m2", "share_of_atoms": 0.786, "formation_energy_eV_per_atom": -0.661, "structure_is_from": "OQMD"}, {"formula": "LaRh3Sb2", "space_group": "C2/m", "share_of_atoms": 0.143, "formation_energy_eV_per_atom": -0.821, "structure_is_from": "Alexandria"}, {"formula": "Rh", "share_of_atoms": 0.071}], "energy_above_that_mixture_meV_per_atom": -7}, "structure": {"cell": {"a": 10.474, "c": 4.126}, "sites": [["La", "2d", "1/3", "2/3", 0.2549], ["Rh", "6g", 0.0625, 0.4413, 0.7493], ["Rh", "6g", 0.1205, 0.2637, 0.2571], ["Sb", "1a", 0, 0, 0], ["Sb", "6g", 0.11, 0.7094, 0.7536]], "relaxed_in": "r²SCAN", "before_relaxation": {"source": "a calculated one from the Alexandria database", "space_group": "P-3", "cell": {"a": 10.553, "c": 4.139}, "sites": [["La", "2d", "1/3", "2/3", 0.2539], ["Rh", "6g", 0.0625, 0.4416, 0.7491], ["Rh", "6g", 0.1201, 0.2636, 0.2564], ["Sb", "1a", 0, 0, 0], ["Sb", "6g", 0.111, 0.7095, 0.7534]]}}, "notes_on_the_results": {"notes": ["Another structure of this formula, one built by analogy with a form of Ca₂Rh₁₂Sb₇, in space group P-6, lies 1 meV per atom below the crystal, which counts as a tie, and has nearly the same volume.", "The relaxed crystal is itself among the listed phases, one from Alexandria.", "No lower state came from starting with parallel or opposed spins."]}, "run_times": {"relaxation_and_ground_state": ["The learned potential PET-MAD, first guess at the structure, which DFT may not use (21 atoms): 10 s on 4 vCPUs (AMD EPYC).", "r²SCAN single point, 2 runs (21 atoms): 24 s (84 k-points, light settings) and 33 s (24 k-points, spin-polarised) on 4 vCPUs (Intel Xeon).", "r²SCAN single point, 10 runs: from 8 s (21 atoms, 96 k-points, light settings) to 28 s (21 atoms, 84 k-points, spin-polarised, light settings) on 16 vCPUs, summing to 3.2 min.", "r²SCAN relaxation (21 atoms, 96 k-points, 6 steps): 34 s on 16 vCPUs (Intel Xeon).", "r²SCAN single point with band energies (21 atoms, 144 k-points, bands at 116 k-points): 37 s on 16 vCPUs (AMD EPYC).", "r²SCAN single point with density of states (21 atoms, 81 k-points, 648-point k-mesh for the density of states): 24 s on 16 vCPUs (AMD EPYC).", "r²SCAN+SOC single point with density of states (21 atoms, 81 k-points, 648-point k-mesh for the density of states): 90 s on 16 vCPUs (Intel Xeon).", "Together these used 1.7 vCPU-hours."]}}